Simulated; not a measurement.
{"formula": "Cs2NaAs7", "space_group": "P2_1/c", "property": "electric field gradients and quadrupole couplings", "method": {"name": "r²SCAN+rVV10", "program": "dft", "known_error": "In our tests on 74 crystals, 83 quadrupole couplings of various elements lay typically 10% from the measured ones, and within 25% four times in five, though small ones can be far off."}, "notes": ["The gradients are for atoms at rest. Vzz is the tensor's principal value of largest size. A coupling is the size of eQVzz/h, for the isotope's tabulated quadrupole moment Q (Stone, IAEA, INDC(NDS)-0833, 2021). A site's number counts its element's sites in the structure's order.", "The remaining notes are on the crystal's structure and ground state.", "The gap in r²SCAN+rVV10 is typically 20 to 30% too narrow, by our tests."], "caution": "Some of these results are doubtful; see the notes after them.", "structure": {"cell": {"a": 11.72, "b": 10.852, "c": 10.196, "beta": 89.92}, "sites": [["Cs", "4e", 0.0119, 0.2014, 0.0374], ["Cs", "4e", 0.2626, 0.495, 0.1489], ["Na", "4e", 0.4645, 0.697, 0.5573], ["As", "4e", 0.0934, -0.0013, 0.3226], ["As", "4e", 0.2109, 0.6551, 0.7159], ["As", "4e", 0.2191, 0.1677, 0.3119], ["As", "4e", 0.2565, 0.5478, 0.5124], ["As", "4e", 0.3289, 0.1359, 0.1006], ["As", "4e", 0.3887, 0.6376, 0.8338], ["As", "4e", 0.4165, 0.0765, 0.3136]], "relaxed_in": "r²SCAN+rVV10", "starting_structure": "a measured one from the Crystallography Open Database"}, "values": {"sites": {"Cs1": {"Vzz_1e21_V_per_m2": 3.94, "asymmetry": 0.61, "isotope": "133Cs", "quadrupole_coupling_size_MHz": 0.327, "highest_NQR_line_MHz": 0.067}, "Cs2": {"Vzz_1e21_V_per_m2": -4.58, "asymmetry": 0.25, "isotope": "133Cs", "quadrupole_coupling_size_MHz": 0.38, "highest_NQR_line_MHz": 0.081}, "Na": {"Vzz_1e21_V_per_m2": 0.83, "asymmetry": 0.4, "isotope": "23Na", "quadrupole_coupling_size_MHz": 2.07, "highest_NQR_line_MHz": 1.07}, "As1": {"Vzz_1e21_V_per_m2": -25.3, "asymmetry": 0.77, "Vzz_axis": "at 89° to its shortest bond (to As)", "isotope": "75As", "quadrupole_coupling_size_MHz": 190, "highest_NQR_line_MHz": 104}, "As2": {"Vzz_1e21_V_per_m2": -19.4, "asymmetry": 0.04, "Vzz_axis": "at 63° to its shortest bond (to As)", "isotope": "75As", "quadrupole_coupling_size_MHz": 146, "highest_NQR_line_MHz": 72.9}, "As3": {"Vzz_1e21_V_per_m2": 14.7, "asymmetry": 0.77, "Vzz_axis": "at 48° to its shortest bond (to As)", "isotope": "75As", "quadrupole_coupling_size_MHz": 111, "highest_NQR_line_MHz": 60.5}, "As4": {"Vzz_1e21_V_per_m2": -26.1, "asymmetry": 0.76, "Vzz_axis": "at 87° to its shortest bond (to As)", "isotope": "75As", "quadrupole_coupling_size_MHz": 196, "highest_NQR_line_MHz": 107}, "As5": {"Vzz_1e21_V_per_m2": 14.4, "asymmetry": 0.98, "isotope": "75As", "quadrupole_coupling_size_MHz": 108, "highest_NQR_line_MHz": 62.3}, "As6": {"Vzz_1e21_V_per_m2": -26.0, "asymmetry": 0.8, "Vzz_axis": "at 89° to its shortest bond (to As)", "isotope": "75As", "quadrupole_coupling_size_MHz": 195, "highest_NQR_line_MHz": 108}, "As7": {"Vzz_1e21_V_per_m2": -14.7, "asymmetry": 0.94, "Vzz_axis": "at 41° to its shortest bond (to As)", "isotope": "75As", "quadrupole_coupling_size_MHz": 111, "highest_NQR_line_MHz": 63.0}}}, "ground_state": {"method": "r²SCAN+rVV10", "program": "dft", "energy_above_hull_meV_per_atom": 0, "magnetic_order": "none"}, "notes_on_the_results": {"notes": ["By Löwdin's projections, As1's p orbital along the axis of Vzz holds 1.49 electrons, and the two across it 1.02 each on average; As4's p orbital along the axis of Vzz holds 1.54 electrons, and the two across it 1.02 each on average; As6's p orbital along the axis of Vzz holds 1.56 electrons, and the two across it 1.03 each on average. These counts move charge from anions to cations, so they compare only between sites with like neighbours, and to about 0.03 electron. In our tests such counts followed large changes of a gradient, but not always those of about 10%.", "Where the asymmetry is near 1, Vzz's sign and axis say little."]}, "run_times": {"this_property": ["r²SCAN+rVV10 single point with electric field gradients (40 atoms, 36 k-points): 56 s on 16 vCPUs (AMD EPYC).", "r²SCAN+rVV10 single point (40 atoms, 36 k-points): 1.9 min on 16 vCPUs (Intel Xeon).", "Together these used 45 vCPU-minutes."]}}